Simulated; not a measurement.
{"formula": "VO(PO4)", "space_group": "Cc", "property": "Bader charges", "method": {"name": "r²SCAN, with Bader's analysis of the density", "program": "our DFT code", "known_error": "In our tests on over 100 crystals, our DFT code's and VASP's mean charges of an element differed by 0.01 e in the median, and by about 0.3 e at most, in perchlorates, where our DFT code's match a calculation with all the electrons."}, "notes": ["Sites are numbered by element in the order of the structure's list, and are given only where an element's atoms differ by 0.05 e or more.", "A Bader charge is not an oxidation state: in a salt it's usually smaller, and in an alloy it also counts how the atoms share the space.", "Our own script averages the atoms' charges, and gives any maximum of the density on a bond between two like atoms of a non-metal or metalloid to those atoms.", "The remaining notes are on the crystal's structure and ground state.", "In our tests on thirteen oxides of pentavalent V, the gap in r²SCAN was from 13% narrower than the measured one to 30% wider, and more often wider."], "structure": {"cell": {"a": 7.241, "b": 6.946, "c": 7.253, "beta": 116.2}, "sites": [["V", "4a", 0, 0.2308, 0], ["P", "4a", 0.2084, 0.3753, 0.7094], ["O", "4a", 0.0482, 0.4936, 0.0433], ["O", "4a", 0.0989, 0.2445, 0.7983], ["O", "4a", 0.1932, 0.1548, 0.1932], ["O", "4a", 0.3059, 0.2461, 0.6056], ["O", "4a", 0.3739, 0.4956, 0.8789]], "relaxed_in": "r²SCAN", "starting_structure": "a calculated one from the Materials Project"}, "values": {"mean_charges_e": {"V": 2.38, "P": 3.91, "O": -1.26}, "charges_of_unlike_sites_e": {"O1": -1.37, "O2": -1.41, "O3": -0.7, "O4": -1.39, "O5": -1.41}, "mean_basin_volumes_Å3": {"V": 6.5, "P": 2.7, "O": 14.5}}, "ground_state": {"method": "r²SCAN", "program": "our DFT code", "energy_above_hull_meV_per_atom": 0, "magnetic_order": "none"}, "run_times": {"this_property": ["Our DFT code, r²SCAN single point with Bader charges (14 atoms, 243 k-points): 44 s on 4 vCPUs (AMD EPYC)."]}}